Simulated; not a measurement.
{"formula": "Ba4Co6F19", "space_group": "C2", "property": "lattice thermal conductivity", "of": {"temperature_K": 300}, "method": {"name": "the phonons' Boltzmann equation with three-phonon, four-phonon and isotope scattering but none by spins, and wave-like tunnelling between branches, on forces from r²SCAN+U", "program": "The DFT code, phono3py 4.13 and FourPhonon 1.3, with our own scripts for the force constants", "known_error": "In our test of r²SCAN near 300 K on 44 crystals that are bonded in three dimensions, it lay typically 13% above single crystals' measured values and 50% above polycrystals', and one in ten was off by a factor of 2. None of those was a metal or a magnet, or held hydrogen."}, "notes": ["The crystal is taken as perfectly ordered, and any mixing of its elements on one kind of site, as in a solid solution, would usually lower the conductivity, and greatly if their masses differ widely.", "The conductivity is a mean over directions, for the perfect lattice as it is at 0 K, whether or not that survives to this temperature.", "The force constants were fitted to the forces in 142 randomly displaced supercells, with Born charges found by perturbation theory with PBEsol+U, on the crystal as relaxed in that, with a U of 3.32 eV on Co.", "The forces are those of the ferrimagnetic state that was calculated, at 0 K. Heat that the spins carry is left out, and so is their scattering of phonons. That scattering would lower the lattice's part, above all where the spins are disordered. In our test at 300 K, MnF₂, MnO and MnTe, and NiO and Fe₂O₃ with a U, came out at 0.7 to 1.4 times their measured conductivities, but Cr₂O₃ at 3.4 times.", "The strongest bonds set the cubic forces' share, which says little of a loosely held atom.", "The carriers' medians are weighted by the heat that each mode carries, and that of the free path needn't be the product of the other two. These medians follow whichever modes still carry the heat, so more scattering can raise them.", "Branches are counted from the lowest at each wavevector.", "The phonons' mesh has 150 wavevectors, and a listed mode's share of the heat is that of all its equivalent wavevectors together. The modes nearest Γ also stand for the longer waves that the mesh misses, so their shares, and those of the lowest frequencies, depend on the mesh.", "Tunnelling between branches is in the conductivity, and is left out of the shares of the heat and of the medians.", "An element's sites are numbered in the order in which the structure lists them.", "The heat capacity and the diffusivity too are the vibrations' alone.", "Wavevectors q are in the reciprocal axes of the conventional cell.", "The remaining notes are on the crystal's structure and ground state.", "In our tests on five chlorides and bromides, the gap in r²SCAN with a U was up to 1.5 eV too narrow. We have tested no fluoride, whose gap may be several eV too narrow.", "r²SCAN+U can choose the wrong magnetic order, or give one to a crystal that really has none.", "With a U, an order of the d orbitals can distort a crystal far more than it really does."], "caution": "Some of these results are doubtful; see the notes after them.", "structure": {"cell": {"a": 13.313, "b": 9.456, "c": 9.352, "beta": 134.47}, "sites": [["Ba", "4c", 0.1666, 0, 0.5], ["Ba", "4c", 0.1667, 0.3332, 0.8343], ["Co", "2a", 0, 0.0038, 0], ["Co", "2a", 0, 0.327, 0], ["Co", "4c", 0.0019, 0.6704, 0.1402], ["Co", "4c", 0.1579, 0.6666, 0.6569], ["F", "2b", 0, 0.1677, 0.5], ["F", "2b", 0, 0.5162, 0.5], ["F", "2b", 0, 0.817, 0.5], ["F", "4c", 0.0003, 0.1661, 0.1484], ["F", "4c", 0.0415, 0.453, 0.2088], ["F", "4c", 0.0468, 0.8844, 0.8754], ["F", "4c", 0.1662, 0.6283, 0.8764], ["F", "4c", 0.1691, 0.7097, 0.4565], ["F", "4c", 0.1758, 0.6591, 0.174], ["F", "4c", 0.2115, 0.3342, 0.171], ["F", "4c", 0.2119, 0.9976, 0.254]], "relaxed_in": "r²SCAN+U (U = 2.3 eV on Co)", "starting_structure": "a calculated one from the Alexandria database"}, "values": {"conductivity_W_per_m_K": 1.9, "conductivity_by_axis_W_per_m_K": {"a": 2.0, "b": 1.7, "c": 2.0}, "isotopically_pure_conductivity_W_per_m_K": 1.9, "conductivity_in_100_nm_grains_W_per_m_K": 1.6, "conductivity_by_axis_within_one_100_nm_grain_W_per_m_K": {"a": 1.6, "b": 1.4, "c": 1.6}, "frequency_below_which_heat_is_carried_in_100_nm_grains_cm-1": {"50%": 47, "90%": 102}, "percent_of_heat_by_the_lowest_three_branches_in_100_nm_grains": 76, "lattice_thermal_diffusivity_mm2_per_s": 0.74, "isochoric_heat_capacity_MJ_per_m3_K": 2.55, "heat_carriers": {"median_free_path_nm": 19, "median_speed_km_per_s": 2.2, "median_lifetime_ps": 7.3, "percent_of_heat_capacity_that_carries_half_the_heat": 0.55}, "frequency_below_which_heat_is_carried_cm-1": {"50%": 44, "90%": 91}, "percent_of_heat_by_frequency_cm-1": {"0 to 20": 6, "20 to 40": 39, "40 to 60": 33, "60 to 80": 10, "80 to 100": 5, "100 to 120": 2, "120 to 140": 1, "140 to 160": 1, "over 160": 5}, "percent_of_heat_by_branch": {"1": 26, "2": 32, "3": 23, "4": 3, "5": 1, "6": 1, "7 to 87": 14}, "modes_that_carry_the_most_heat": [{"branch": 3, "at": "q = (1/3, 0, −1/5)", "equivalent_wavevectors": 2, "frequency_cm-1": 39, "speed_km_per_s": 4.4, "lifetime_ps": 12, "percent_of_heat": 4.0}, {"branch": 3, "at": "q = (1/3, 1/5, −1/5)", "equivalent_wavevectors": 4, "frequency_cm-1": 49, "speed_km_per_s": 4.1, "lifetime_ps": 7.0, "percent_of_heat": 3.4}, {"branch": 2, "at": "q = (1/3, 0, −1/5)", "equivalent_wavevectors": 2, "frequency_cm-1": 22, "speed_km_per_s": 2.4, "lifetime_ps": 31, "percent_of_heat": 3.2}, {"branch": 2, "at": "q = (0, 0, 1/5)", "equivalent_wavevectors": 2, "frequency_cm-1": 25, "speed_km_per_s": 2.4, "lifetime_ps": 26, "percent_of_heat": 3.1}, {"branch": 2, "at": "q = (1/3, 1/5, −1/5)", "equivalent_wavevectors": 4, "frequency_cm-1": 27, "speed_km_per_s": 2.4, "lifetime_ps": 18, "percent_of_heat": 3.0}, {"branch": 2, "at": "q = (0, 1/5, 0)", "equivalent_wavevectors": 2, "frequency_cm-1": 17, "speed_km_per_s": 2.3, "lifetime_ps": 40, "percent_of_heat": 2.9}, {"branch": 1, "at": "q = (0, 1/5, 0)", "equivalent_wavevectors": 2, "frequency_cm-1": 16, "speed_km_per_s": 2.3, "lifetime_ps": 42, "percent_of_heat": 2.9}, {"branch": 1, "at": "q = (1/3, 0, −1/5)", "equivalent_wavevectors": 2, "frequency_cm-1": 20, "speed_km_per_s": 2.4, "lifetime_ps": 28, "percent_of_heat": 2.8}], "heat_capacity_weighted_anharmonic_linewidth_percent_of_frequency": 3.9, "cubic_forces_at_classical_thermal_displacements_percent_of_harmonic": 25, "four_phonon_percent_of_heat_carrying_phonons_scattering": 5, "tunnelling_percent_of_conductivity": 27}, "ground_state": {"method": "r²SCAN+U", "program": "dft", "energy_above_hull_meV_per_atom": 48, "magnetic_order": "ferrimagnetic"}, "notes_on_the_results": {"notes": ["Those differ slightly, which adds to the error of any difference between the runs, and can by itself fail a check.", "The conductivity would be 3% higher without four-phonon scattering, and unchanged in the relaxation-time approximation.", "Our own correction for the longest sound waves, which phono3py's mesh samples poorly, gives 15% of the conductivity.", "The grains' walls are taken to scatter every phonon. The conductivity in grains includes 0.51 W/(m K) of tunnelling, which was calculated again with the walls' scattering added to the modes' widths. The values by axis within one grain include tunnelling.", "Tunnelling isn't calculated again for the mean values without four-phonon scattering and with one isotope of each element, but is held at 0.51 W/(m K).", "By the fitted force constants, the lowest optical mode at Γ is 75 cm⁻¹, with 43% of its kinetic energy on Ba (25% on Ba2 and 18% on Ba1), 31% on Co (17% on Co3) and 27% on F; and the lowest mode of the waves that double the cell, at q = (1/2, 1/2, 1/2), is 50 cm⁻¹, with 39% of its kinetic energy on Ba (20% on Ba2 and 19% on Ba1), 32% on Co (12% on Co4) and 29% on F. A mode can be low because its atoms are heavy, so these shares needn't show which atom is held most loosely.", "A separate calculation of its harmonic spectrum, by frozen waves, found no imaginary mode at its own wavevectors.", "The remaining notes are on the crystal's structure and ground state.", "The crystal's relaxation began in space group I23 with 29 atoms in the primitive cell, and didn't keep that symmetry.", "The lowest calculated mixture of competing phases rests on the fitted energy of Co, with which that metal's compounds are usually off by 0.1 eV for each of its atoms, and seldom by over 0.3. Alloys and other metal-rich compounds of Co are left out in r²SCAN+U, and one of them might lower the mixture."]}, "run_times": {"this_property": ["Drawing of randomly displaced supercells: 4 s on 4 vCPUs (AMD EPYC).", "r²SCAN+U single point, 137 runs (spin-polarised): from 32 s (87 atoms, 4 k-points) to 38 min (145 atoms, 12 k-points) on 16 vCPUs, summing to 18 h.", "r²SCAN+U single point, with its SCF unconverged, 9 runs (4 k-points, spin-polarised): from 12 min (116 atoms) to 53 min (145 atoms) on 16 vCPUs, summing to 4.4 h.", "r²SCAN+U single point, 9 runs (4 k-points, spin-polarised): from 48 min (116 atoms) to 3.4 h (145 atoms) on 32 vCPUs (Intel Xeon), summing to 16 h.", "PBEsol+U single point, 2 runs (29 atoms, 3×3×3 k-mesh, spin-polarised): 92 s to 1.7 min each on 4 vCPUs (Intel Xeon).", "PBEsol+U single point, 2 runs (29 atoms, spin-polarised): 1.7 min (128 k-points) and 1.8 min (105 k-points) on 16 vCPUs (Intel Xeon).", "PBEsol+U search for the lowest filling of the orbitals (29 atoms, 2×2×2 k-mesh, spin-polarised, light settings): 3.7 min on 4 vCPUs (Intel Xeon).", "PBEsol+U relaxation, 2 runs (29 atoms, spin-polarised): 27 s (3×3×3 k-mesh, 8 steps) and 62 s (45 k-points, 2 steps) on 16 vCPUs.", "PBEsol+U single point with band energies, 2 runs (29 atoms, 105 k-points, spin-polarised): 81 s (bands at 23 k-points) and 2.3 min (bands at 80 k-points) on 16 vCPUs (Intel Xeon).", "PBEsol+U DFPT permittivity and Born charges with their ground state (29 atoms, 4×4×4 k-mesh, 4×4×4 k-mesh for the field's response in a reduced basis, spin-polarised): 6.2 min on 32 vCPUs (AMD EPYC).", "phono3py and FourPhonon, phonon Boltzmann transport with three-phonon scattering and randomly sampled four-phonon processes, after a fit of force constants to given forces (29 atoms, 150 three-phonon q-points): 22 min on 32 vCPUs (Intel Xeon).", "Together these used 890 vCPU-hours."]}}